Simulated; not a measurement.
{"formula": "CrRhIr2", "space_group": "Amm2", "property": "magnetic ground state among collinear orders", "method": {"name": "r²SCAN", "program": "dft", "known_error": "On metals of V to Ni other than oxides and halides in our tests, it told rightly whether a magnet has a net moment or is an antiferromagnet in 82 of 96, made strong magnets' net moments 14% too large on average, and gave moments to 13 of 22 that have no magnetic order. Its competing phases and elements may have used any of our builds. Put on one zero, their energies agreed within 0.13 meV per atom in nine of ten, but about one magnetic run in fifty ended in another state."}, "notes": ["The moments are spins alone, and a site's is that within a sphere whose radius is about 0.4 of its atom's shortest bond.", "A label such as Cr1 counts that element's sites, in the structure's order.", "The values with spin–orbit coupling rest on a further run, with no atom moved and the spins started along c. All the others leave it out.", "The polarisation is averaged over about 0.1 eV.", "Moments that are too large can reverse the polarisation's sign, as they do in iron.", "r²SCAN puts the magnetic metals Cr, Fe and Co too low in energy beside many of their compounds, so one that has been made can seem unstable, most of all where that element is among its competing phases.", "In our tests r²SCAN made most magnetic metals' net moments too large, a few by over half. A weak moment can be several times too large, and even a large one may not be real."], "caution": "Some of these results are doubtful; see the notes after them.", "values": {"magnetic_order": "ferrimagnetic", "kind_of_order_is_decided_in_this_method": true, "net_moment_μB_per_formula_unit": 0.58, "magnetisation_T": 0.12, "site_moments_μB": {"Cr1": [2.23, -2.14], "Cr2": 2.19, "Rh": -0.2, "Ir1": [-0.17, -0.25], "Ir2": -0.17, "Ir3": -0.16}, "spin_polarisation_at_fermi_level_percent": 27, "with_spin_orbit": {"sizes_of_spin_moments_μB": {"Cr": {"from": 2.14, "to": 2.25}, "Rh": 0.19, "Ir": 0.17}, "net_spin_moment_μB_per_formula_unit": 0.61}, "without_it_on_the_same_k_points": {"sizes_of_spin_moments_μB": {"Cr": {"from": 2.13, "to": 2.23}, "Rh": 0.21, "Ir": 0.18}, "net_spin_moment_μB_per_formula_unit": 0.58}, "list_of_orders": [{"order": "the ground state's order (spins opposed in half of the Cr1–Cr2 pairs at 3.79 Å, half at 3.81 Å, all of the Cr1–Cr1 pairs at 4.31 Å and none of the Cr2–Cr2 pairs at 4.31 Å)", "energy_meV_per_magnetic_atom": -6.1}, {"order": "spins opposed in half of the Cr1–Cr2 pairs at 3.79 Å, half at 3.81 Å, none of the Cr1–Cr1 pairs at 4.31 Å and all of the Cr2–Cr2 pairs at 4.31 Å", "energy_meV_per_magnetic_atom": -1.3}, {"order": "parallel spins", "energy_meV_per_magnetic_atom": 0}, {"order": "spins opposed in all of the Cr1–Cr2 pairs at 3.79 Å, all at 3.81 Å, none of the Cr1–Cr1 pairs at 4.31 Å and none of the Cr2–Cr2 pairs at 4.31 Å", "energy_meV_per_magnetic_atom": 22}]}, "structure": {"cell": {"a": 4.312, "b": 5.397, "c": 9.368}, "sites": [["Cr", "2a", 0, 0, 0], ["Cr", "2b", 0.5, 0, 0.3348], ["Rh", "4d", 0, 0.2487, 0.2514], ["Ir", "2a", 0, 0, 0.5001], ["Ir", "2b", 0.5, 0, 0.8354], ["Ir", "4e", 0.5, 0.2471, 0.0837]], "relaxed_in": "r²SCAN", "starting_structure": "a calculated one from the Open Quantum Materials Database"}, "ground_state": {"method": "r²SCAN", "program": "dft", "energy_above_hull_meV_per_atom": 34}, "notes_on_the_results": {"notes": ["By their coarse meshes of k-points, the list's energies can be several meV off.", "Spins are opposed in half of the Cr1–Cr2 pairs at 3.78 Å and in half at 3.81 Å.", "This is the lowest state found from 14 collinear starts. The list's distances and energies, per Cr, are from rougher runs with fewer k-points, on the structure relaxed from parallel spins. With the two compared states relaxed and with the full k-points, this state lies 8.3 meV per Cr below parallel spins. The list leaves out further states, from +5.5 up.", "In its magnetic order, a distortion shifts atoms by up to 0.01 Å, which is averaged out in the structure that is given."]}}